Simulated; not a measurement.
{"formula": "Sc9In2Al", "space_group": "P4/mmm", "property": "relaxed structure and formation energy", "method": {"name": "r²SCAN", "program": "dft", "known_error": "On alloys and other crystals with few anions or none in our tests, it missed measured formation enthalpies by 0.05 eV per atom and volumes by 1.5% on average. Its competing phases and elements may have used any of our builds. Put on one zero, their energies agreed within 0.13 meV per atom in nine of ten, but about one magnetic run in fifty ended in another state."}, "notes": ["A learned potential took the relaxation's first steps, and DFT finished it. No distortion of lower symmetry was looked for, except any that an order of spins or orbitals brings, so the crystal may be unstable against one.", "The hull is built from a list of measured and predicted phases of these elements, in the same method. Most of those were relaxed by a learned potential and then loosely by DFT, which in a few left the potential's cell as it was.", "In our tests the cohesive energies of 22 transition metals missed by 0.4 eV per atom on average, and a compound carries its elements' errors in proportion.", "The states at the Fermi level are averaged over about 0.1 eV.", "A label such as Sc1 counts that element's sites, in the structure's order.", "The formation energy is relative to hcp Sc (ferromagnetic in r²SCAN, unlike the real metal; the moments lower that metal by about 40 meV per Sc atom), tetragonal In and fcc Al.", "Our list of phases has no other structure of this formula, so none was compared.", "r²SCAN can give a metal moments that are too large, or that the real one lacks, and can choose the wrong order."], "structure": {"cell": {"a": 4.498, "c": 13.493}, "sites": [["Sc", "1a", 0, 0, 0], ["Sc", "2e", 0, 0.5, 0.5], ["Sc", "2g", 0, 0, 0.3319], ["Sc", "4i", 0, 0.5, 0.1623], ["In", "2h", 0.5, 0.5, 0.3317], ["Al", "1c", 0.5, 0.5, 0]], "relaxed_in": "r²SCAN", "before_relaxation": {"source": "a calculated one from the Alexandria database", "space_group": "P4/mmm", "cell": {"a": 4.49, "c": 13.453}, "sites": [["Sc", "1a", 0, 0, 0], ["Sc", "2e", 0, 0.5, 0.5], ["Sc", "2g", 0, 0, 0.3311], ["Sc", "4i", 0, 0.5, 0.1608], ["In", "2h", 0.5, 0.5, 0.3312], ["Al", "1c", 0.5, 0.5, 0]]}}, "values": {"formation_energy_eV_per_atom": -0.328, "energy_above_hull_meV_per_atom": 24, "cohesive_energy_eV_per_atom": 4.05, "band_gap_eV": 0.0, "states_at_fermi_level_per_eV_per_atom": 0.64, "unenhanced_sommerfeld_coefficient_mJ_per_K2_per_mol_of_atoms": 1.52, "density_g_per_cm3": 4.02, "volume_Å3_per_atom": 22.75, "magnetic_order": "ferromagnetic", "kind_of_order_is_decided_in_this_method": true, "net_moment_μB_per_formula_unit": 5.51, "dimensions_of_bonding": 3, "is_polar": false, "nearest_neighbours_Å": {"Sc–Al": 3.14, "Sc–Sc": 3.14, "Sc–In": 3.18}, "neighbours": {"Sc1": "8 Sc at 3.14 Å and 4 Al at 3.18 Å [cuboctahedron]", "Sc2": "8 Sc (4 at 3.18 and 4 at 3.19 Å) and 4 In at 3.20 Å [cuboctahedron]", "Sc3": "4 In at 3.18 Å and 8 Sc (4 at 3.19 and 4 at 3.21 Å) [cuboctahedron]", "Sc4": "8 Sc (2 at 3.14, 4 at 3.18 and 2 at 3.21 Å), 2 Al at 3.14 Å and 2 In at 3.21 Å [cuboctahedron]", "In": "12 Sc (4 at 3.18, 4 at 3.20 and 4 at 3.21 Å) [cuboctahedron]", "Al": "12 Sc (8 at 3.14 and 4 at 3.18 Å) [cuboctahedron]"}, "lowest_mixture_of_other_formulas": [{"formula": "Sc3In", "space_group": "P6_3/mmc", "share_of_atoms": 0.667, "formation_energy_eV_per_atom": -0.382, "structure_is_from": "the Materials Project"}, {"formula": "Sc3Al", "space_group": "P6_3/mmc", "share_of_atoms": 0.333, "formation_energy_eV_per_atom": -0.295, "structure_is_from": "the Materials Project"}], "energy_above_that_mixture_meV_per_atom": 24}, "notes_on_the_results": {"notes": ["The relaxed crystal is itself among the listed phases, one from Alexandria."]}, "run_times": {"relaxation_and_ground_state": ["The learned potential PET-MAD, first guess at the structure, which DFT may not use (12 atoms): 12 s on 4 vCPUs (AMD EPYC).", "r²SCAN single point, 13 runs (12 atoms): from 10 s (144 k-points, light settings) to 46 s (144 k-points, spin-polarised, light settings) on 4 vCPUs (AMD EPYC), summing to 5.3 min.", "r²SCAN single point, 11 runs (spin-polarised): from 12 s (12 atoms, 324 k-points) to 81 s (24 atoms, 72 k-points, light settings) on 16 vCPUs (AMD EPYC), summing to 7.4 min.", "r²SCAN relaxation, 3 runs (12 atoms, 144 k-points, spin-polarised, 4 steps): 15 to 24 s each on 16 vCPUs (AMD EPYC), summing to 62 s.", "r²SCAN single point with band energies (12 atoms, 324 k-points, bands at 103 k-points, spin-polarised): 24 s on 16 vCPUs (AMD EPYC).", "Together these used 2.7 vCPU-hours."]}}